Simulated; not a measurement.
{"formula": "Pd2Pt3Cu3", "space_group": "C2/m", "property": "orbital make-up of the electronic states", "method": {"name": "r²SCAN, with Löwdin's projections of the states", "program": "our DFT code", "known_error": "In our tests on 61 crystals, our DFT code and VASP agreed within 0.05 eV on a centre and 1 point on a share nine times in ten, but another choice of orbitals often changes a share by 10 to 60% of itself, and typically moves a centre by 0.1 eV, or by 0.3 for an early metal's d and 0.7 for a metal's p."}, "notes": ["Our DFT code projects the states on free atoms' orbitals, made orthogonal by Löwdin's method, and our own script averages over energy, so counts and shares are approximate.", "A shell's centre is the mean energy of the middle 80% of its filled states, over all its element's atoms, and its marks are the means around their 10% and 90% points. Its count includes its share of the bonds, so a formally empty shell has one too.", "Energies are from the Fermi level, and states are counted down to −12 eV. A shell may have gaps between its marks, so its centre is a mean and needn't be a level. Weight in a distant band can pull a mark far out, and the centre too.", "Densities of states are of both spins, and are converged to about 5%, except beside narrow peaks and in dips. Those at the Fermi level are averaged over about 0.1 eV, so beside a steep edge they take in its tail.", "The rest of the states lies in shells that aren't named, such as most elements' outer s, or in no orbital, as between the atoms. Most metals' empty p shells aren't projected on, so their neighbours' counts and shares take in part of that weight.", "These states are calculated without spin–orbit coupling, which would split Pt 5d."], "structure": {"cell": {"a": 5.386, "b": 10.908, "c": 4.629, "beta": 124.86}, "sites": [["Pd", "4g", 0, 0.2513, 0], ["Pt", "2a", 0, 0, 0], ["Pt", "4h", 0, 0.3776, 0.5], ["Cu", "2b", 0, 0.5, 0], ["Cu", "4h", 0, 0.1242, 0.5]], "relaxed_in": "r²SCAN", "starting_structure": "a calculated one from the Alexandria database"}, "values": {"filled_shells": {"Pd 4d": {"electrons_per_atom": 9.3, "centre_eV": -2.81, "lower_mark_eV": -5.2, "upper_mark_eV": -0.6}, "Pt 5d": {"electrons_per_atom": 9.0, "centre_eV": -3.24, "lower_mark_eV": -5.6, "upper_mark_eV": -0.6}, "Cu 3d": {"electrons_per_atom": 9.8, "centre_eV": -2.25, "lower_mark_eV": -4.0, "upper_mark_eV": -1.0}}, "states_at_the_fermi_level_per_eV_per_atom": 0.82, "mean_states_per_eV_per_atom_in_ranges_from_the_fermi_level": {"−1.5 to 0 eV": 1.54, "−0.3 to 0 eV": 0.99, "0 to 0.3 eV": 0.62, "0 to 1.5 eV": 0.37}, "shares_at_the_fermi_level_percent": {"Pt 5d": 48, "Pd 4d": 33, "Cu 3d": 10, "the rest": 9}, "states_at_the_fermi_level_per_eV_per_atom_of_its_element": {"Pd 4d": 1.07, "Pt 5d": 1.05, "Cu 3d": 0.23}}, "ground_state": {"method": "r²SCAN", "program": "our DFT code", "energy_above_hull_meV_per_atom": 34, "magnetic_order": "none"}, "notes_on_the_results": {"notes": ["Within 1.5 eV of the Fermi level the density of states, per eV and atom and averaged over about 0.1 eV, is highest (2.09) at the lower end of that range. Within 1.5 eV of the Fermi level it is lowest (0.27) at +1.35 eV."]}, "run_times": {"this_property": ["Our DFT code, r²SCAN single point with density of states (8 atoms, 9×9×9 k-mesh, 16×16×16 k-mesh for the density of states): 53 s on 16 vCPUs (AMD EPYC)."]}}